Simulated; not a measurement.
{"material": "ScAg on ZnO(0001)", "family": "contacts to zinc oxide and gallium oxide", "design": {"semiconductor": "ZnO", "face": "(0001)", "contact": "ScAg"}, "name": "ScAg on ZnO(0001)", "semiconductor": "ZnO", "semiconductor_face": "(0001)", "contact": "ScAg", "contact_structure": "relaxed from COD 1509537", "contact_space_group": "Pm-3m", "spin": "none, so any magnetic order is left out", "terminating_element": null, "segregated_element": null, "method": "Periodic cells of alternating semiconductor and contact, each with two interfaces and its own orientation of the contact, which takes the strain. The learned potential PET-MAD chose each cell's endings and arrangement. Our DFT code then relaxed all but the semiconductor's middle in r²SCAN (PAW, 480 eV). A barrier joins r²SCAN's Fermi level to the bulk's HSE06 band edges through the electrostatic potential in that middle, with spin–orbit coupling in the valence edge. It is the named face's, and the interface energy is the mean of that face's and the opposite one's. The interface energy is against the bulk semiconductor and the strained contact, whose strain energy is the learned potential's, at the chemical potentials given, which are in the middle of any range that is left free, and against the pure element for any added atoms. That with no reservoir has each cell at the potentials that favour it least, of those that the two crystals allow. A relaxation has settled once its forces are under 0.12 eV/Å and the next step promises under 0.03 eV, or once they are under 0.35 eV/Å and two steps have gained under 0.03 eV.", "check_against_measurements": {"summary": "This method failed its comparison with measurements on such contacts. Against published electron barriers of 28 contacts on ZnO and β-Ga₂O₃, it was 0.57 eV off (root mean square), and 0.28 eV too low on average. The difference between two contacts was 0.75 eV off, which is worse than the 0.25 eV of predicting none, as it makes barriers vary with the metal far more than measured ones do. Compounds and interface energies are unchecked. That comparison came before the search was made to favour stoichiometric faces, and a rerun of most of its cases was still worse than predicting none. The calculated gaps of ZnO and β-Ga₂O₃ are only 2.50 and 4.19 eV, against a measured 3.35 (as quoted in Allen's thesis, University of Canterbury, 2008) and 4.88 (as quoted by Mock et al., Physical Review B 96, 245205, 2017), so hole barriers are probably too low. So these values are this method's, and aren't known to be a real contact's.", "properties": {}}, "notes": ["on this polar face the barrier is rough, as the potential's slope in the semiconductor's middle is followed in a straight line to the face", "every interface is clean and at 0 K; the search lets the outer 3 to 4 Å of each crystal mix, which for a reactive metal can take up most or all of the contact, as that may be only 11 Å thick", "the search is short and can miss the lowest arrangement, and the barriers have no image lowering or band bending", "the k-mesh is shifted to leave out the zone's centre, so states at a band's very edge aren't sampled; a negative barrier means that the Fermi level lies in the band, and its size is rough", "VASP supplied the band edges' small steps from the k-mesh to the true extrema, and the spin–orbit shift", "in choosing the cells, any more or less O than a stoichiometric face has was priced at whichever end of the semiconductor's range of chemical potentials favours it least", "the search could add or remove outer atoms, so the element that meets the contact needn't be the one that usually ends this face"], "caution": "Some of these results are doubtful; see the notes after them.", "electron_barrier_eV": 0.01, "hole_barrier_eV": 2.49, "hse06_band_gap_eV": 2.5, "interface_energy_J_per_m2": -4.91, "interface_energy_with_no_reservoir_J_per_m2": -3.33, "values_are": "means over the cells", "cells_without_a_result": 0, "barrier_standard_error_eV": 0.27, "barrier_standard_error_is": "from the 0.27 eV by which such a contact's cells usually scatter", "chemical_potentials_against_the_elements_eV": {"Zn": -1.64, "O": -1.64, "Sc": -0.29, "Ag": -0.29}, "cells": [{"contact_face": "(111)", "contact_strains_percent": [2.4, 2.4], "area_angstrom2": 63.6, "formula": "Ag20O62Sc24Zn55", "electron_barrier_eV": 0.01, "hole_barrier_eV": 2.49, "interface_energy_J_per_m2": -4.91, "rough_electron_barrier_at_the_opposite_face_eV": -0.25, "depth_of_the_deepest_atom_whose_bonding_differs_from_the_bulks_angstrom": 5.6, "k_mesh": [4, 4, 1], "largest_force_eV_per_angstrom": 0.06, "relaxation_settled": true, "thickest_mixed_layer_angstrom": 3.7, "contact_atoms": 44, "contact_atoms_over_3.6_angstrom_from_the_semiconductors": 18, "structure_from_the_learned_potential": {"lattice_angstrom": [[-1.619, 8.415, 0.0], [-6.478, -5.61, 0.0], [1.623, 2.33, 37.071]], "species": ["Sc", "Sc", "Sc", "Ag", "Ag", "Ag", "Zn", "O", "O", "Sc", "Ag", "Ag", "Sc", "O", "Sc", "O", "O", "O", "O", "Zn", "Sc", "Zn", "Zn", "Zn", "Zn", "O", "O", "O", "O", "O", "O", "O", "Zn", "Zn", "Zn", "Zn", "Zn", "Zn", "Zn", "O", "O", "O", "O", "O", "O", "O", "Zn", "Zn", "Zn", "Zn", "Zn", "Zn", "Zn", "O", "O", "O", "O", "O", "O", "O", "Zn", "Zn", "Zn", "Zn", "Zn", "Zn", "Zn", "O", "O", "O", "O", "O", "O", "O", "Zn", "Zn", "Zn", "Zn", "Zn", "Zn", "Zn", "O", "O", "O", "O", "O", "O", "O", "Zn", "Zn", "Zn", "Zn", "Zn", "Zn", "Zn", "O", "O", "O", "O", "O", "O", "O", "Zn", "Zn", "Zn", "Zn", "Zn", "Zn", "Zn", "Zn", "Zn", "Zn", "Zn", "Zn", "Zn", "Zn", "O", "O", "O", "O", "O", "Sc", "Sc", "Sc", "Sc", "O", "O", "O", "O", "O", "O", "O", "O", "Sc", "Sc", "Sc", "Sc", "Ag", "Ag", "Ag", "Ag", "Ag", "Ag", "Sc", "Sc", "Sc", "Ag", "Ag", "Ag", "Sc", "Sc", "Sc", "Ag", "Ag", "Ag", "Sc", "Sc", "Sc", "Ag", "Ag", "Ag"], "cartesian_positions_angstrom": [[-7.019, 1.326, -14.994], [-3.62, -2.669, -14.998], [-2.317, 2.213, -14.416], [-6.054, -4.25, -14.162], [-4.294, 0.07, -14.134], [-2.366, 5.214, -13.919], [-1.656, -0.6, -14.038], [-5.086, 4.989, -13.183], [-3.26, 2.325, -12.721], [-5.084, 3.069, -12.708], [-6.386, 0.022, -12.38], [-8.024, 2.347, -12.122], [-3.3, -1.913, -11.815], [-4.936, 2.831, -10.696], [-3.163, 1.783, -10.547], [-3.478, 5.631, -10.652], [-3.213, -0.216, -10.655], [-4.786, -2.698, -10.668], [-1.534, 2.908, -10.539], [-6.403, -3.894, -10.309], [-1.714, 4.798, -10.201], [-6.528, 1.632, -10.133], [-1.309, -0.722, -9.993], [-5.193, -0.753, -10.043], [-5.026, 4.581, -9.812], [-3.243, 1.847, -8.389], [-6.438, -3.749, -8.252], [-1.659, 4.721, -8.202], [-6.459, 1.868, -8.162], [-1.581, -0.909, -8.084], [-4.89, -0.928, -8.105], [-4.865, 4.647, -7.94], [-1.618, 2.755, -7.642], [-3.247, 0.018, -7.558], [-8.035, 2.853, -7.479], [-4.801, 2.711, -7.49], [-4.916, -2.786, -7.458], [-6.497, 0.018, -7.459], [-3.255, 5.656, -7.427], [-4.872, -2.796, -5.508], [-6.49, -0.003, -5.522], [-3.234, 0.014, -5.587], [-4.842, 2.777, -5.539], [0.008, 0.015, -5.53], [-1.626, 2.802, -5.652], [-3.236, 5.612, -5.492], [-6.503, -3.722, -4.894], [-1.624, 4.642, -4.894], [-4.842, -0.919, -4.895], [-6.477, 1.872, -4.885], [-1.622, -0.918, -4.896], [-3.212, 1.868, -4.896], [-4.871, 4.657, -4.901], [-6.478, -3.74, -2.929], [-1.619, 4.675, -2.929], [-4.858, -0.935, -2.929], [-6.478, 1.87, -2.929], [-1.619, -0.935, -2.929], [-3.239, 1.87, -2.929], [-4.858, 4.675, -2.929], [-4.858, -2.805, -2.296], [-6.478, 0.0, -2.296], [-3.239, 0.0, -2.296], [-4.858, 2.805, -2.296], [0.0, 0.0, -2.296], [-1.619, 2.805, -2.296], [-3.239, 5.61, -2.296], [-4.858, -2.805, -0.316], [-6.478, 0.0, -0.316], [-3.239, 0.0, -0.316], [-4.858, 2.805, -0.316], [0.0, 0.0, -0.316], [-1.619, 2.805, -0.316], [-3.239, 5.61, -0.316], [-6.478, -3.74, 0.316], [-1.619, 4.675, 0.316], [-4.858, -0.935, 0.316], [-6.478, 1.87, 0.316], [-1.619, -0.935, 0.316], [-3.239, 1.87, 0.316], [-4.858, 4.675, 0.316], [-6.478, -3.74, 2.296], [-1.619, 4.675, 2.296], [-4.858, -0.935, 2.296], [-6.478, 1.87, 2.296], [-1.619, -0.935, 2.296], [-3.239, 1.87, 2.296], [-4.858, 4.675, 2.296], [-4.858, -2.805, 2.929], [-6.478, 0.0, 2.929], [-3.239, 0.0, 2.929], [-4.858, 2.805, 2.929], [0.0, 0.0, 2.929], [-1.619, 2.805, 2.929], [-3.239, 5.61, 2.929], [-4.888, -2.822, 4.935], [-6.493, 0.015, 4.952], [-3.193, -0.01, 4.936], [-4.817, 2.781, 4.899], [0.006, 0.009, 4.896], [-1.654, 2.822, 4.908], [-3.265, 5.627, 4.887], [-6.521, -3.756, 5.588], [-1.659, 4.692, 5.561], [-4.838, -0.925, 5.195], [-6.451, 1.955, 5.623], [-1.579, -0.961, 5.65], [-3.238, 1.868, 5.752], [-4.837, 4.634, 5.632], [-5.024, -6.697, 7.976], [-6.109, -1.569, 8.509], [-1.074, 1.958, 7.833], [-3.535, -3.728, 7.994], [-2.366, 4.467, 7.936], [-3.778, 1.184, 8.14], [-1.228, -0.883, 8.082], [-5.567, 0.357, 9.074], [-4.457, -2.439, 9.132], [-1.98, 0.773, 9.182], [0.175, -0.942, 9.621], [-3.712, 3.794, 9.183], [-0.179, 6.312, 10.804], [-0.929, 0.42, 10.843], [-4.19, -2.259, 11.006], [-3.438, 3.399, 11.02], [0.642, 1.908, 11.574], [-1.788, 4.795, 11.568], [-5.049, 1.999, 11.614], [-2.554, -0.882, 11.637], [-5.448, -0.831, 11.812], [0.263, -0.852, 12.206], [-3.007, -3.652, 11.975], [-2.171, 1.94, 11.841], [-3.812, 0.563, 12.44], [-1.324, -2.251, 12.582], [-4.648, -5.037, 12.607], [-0.562, 3.35, 12.42], [-4.219, -2.015, 14.642], [-0.992, 7.326, 14.786], [-2.623, 2.691, 14.654], [0.122, 1.751, 14.986], [-1.518, -2.97, 15.319], [-4.753, 0.824, 15.216], [-0.449, 4.533, 15.986], [-2.107, -0.169, 15.962], [-3.679, -4.846, 16.043], [-4.192, -1.992, 17.398], [0.661, -1.185, 17.496], [-2.655, 2.677, 17.405], [-1.577, -2.968, 18.25], [-4.741, 0.771, 18.248], [0.092, 1.686, 17.848], [-0.503, 4.42, 18.919], [-1.989, -0.143, 18.925], [-3.76, -4.816, 19.027], [-4.355, -1.964, 20.159], [0.709, -1.289, 20.255], [-2.608, 2.566, 20.174], [-1.586, -3.143, 21.129], [-4.843, 0.7, 21.709], [0.1, 1.496, 20.531]]}, "structure_relaxed_in_r2scan": {"lattice_angstrom": [[-1.619, 8.415, 0.0], [-6.478, -5.61, 0.0], [1.522, 2.356, 37.049]], "species": ["Sc", "Sc", "Sc", "Ag", "Ag", "Ag", "Zn", "O", "O", "Sc", "Ag", "Ag", "Sc", "O", "Sc", "O", "O", "O", "O", "Zn", "Sc", "Zn", "Zn", "Zn", "Zn", "O", "O", "O", "O", "O", "O", "O", "Zn", "Zn", "Zn", "Zn", "Zn", "Zn", "Zn", "O", "O", "O", "O", "O", "O", "O", "Zn", "Zn", "Zn", "Zn", "Zn", "Zn", "Zn", "O", "O", "O", "O", "O", "O", "O", "Zn", "Zn", "Zn", "Zn", "Zn", "Zn", "Zn", "O", "O", "O", "O", "O", "O", "O", "Zn", "Zn", "Zn", "Zn", "Zn", "Zn", "Zn", "O", "O", "O", "O", "O", "O", "O", "Zn", "Zn", "Zn", "Zn", "Zn", "Zn", "Zn", "O", "O", "O", "O", "O", "O", "O", "Zn", "Zn", "Zn", "Zn", "Zn", "Zn", "Zn", "Zn", "Zn", "Zn", "Zn", "Zn", "Zn", "Zn", "O", "O", "O", "O", "O", "Sc", "Sc", "Sc", "Sc", "O", "O", "O", "O", "O", "O", "O", "O", "Sc", "Sc", "Sc", "Sc", "Ag", "Ag", "Ag", "Ag", "Ag", "Ag", "Sc", "Sc", "Sc", "Ag", "Ag", "Ag", "Sc", "Sc", "Sc", "Ag", "Ag", "Ag", "Sc", "Sc", "Sc", "Ag", "Ag", "Ag"], "cartesian_positions_angstrom": [[-6.979, 1.347, -14.918], [-3.622, -2.699, -14.96], [-2.346, 2.262, -14.39], [-6.101, -4.216, -14.11], [-4.295, 0.037, -14.08], [-2.366, 5.291, -13.906], [-1.7, -0.535, -13.947], [-5.051, 5.0, -13.142], [-3.246, 2.334, -12.681], [-5.083, 3.06, -12.719], [-6.383, 0.074, -12.338], [-8.025, 2.342, -12.094], [-3.306, -1.921, -11.77], [-4.948, 2.826, -10.68], [-3.164, 1.787, -10.575], [-3.51, 5.625, -10.576], [-3.214, -0.222, -10.617], [-4.805, -2.718, -10.628], [-1.537, 2.912, -10.491], [-6.426, -3.904, -10.325], [-1.714, 4.816, -10.223], [-6.501, 1.6, -10.129], [-1.301, -0.718, -9.984], [-5.204, -0.768, -10.021], [-5.044, 4.564, -9.786], [-3.243, 1.853, -8.378], [-6.444, -3.755, -8.236], [-1.661, 4.724, -8.204], [-6.455, 1.868, -8.14], [-1.579, -0.908, -8.068], [-4.881, -0.933, -8.073], [-4.867, 4.637, -7.908], [-1.617, 2.765, -7.663], [-3.242, 0.026, -7.566], [-8.034, 2.851, -7.479], [-4.795, 2.701, -7.484], [-4.92, -2.795, -7.459], [-6.501, 0.012, -7.47], [-3.253, 5.653, -7.436], [-4.872, -2.798, -5.494], [-6.493, -0.006, -5.518], [-3.232, 0.013, -5.575], [-4.84, 2.772, -5.522], [0.011, 0.013, -5.517], [-1.626, 2.803, -5.65], [-3.235, 5.61, -5.486], [-6.505, -3.722, -4.901], [-1.624, 4.64, -4.901], [-4.843, -0.918, -4.905], [-6.477, 1.868, -4.891], [-1.62, -0.92, -4.903], [-3.206, 1.866, -4.901], [-4.87, 4.656, -4.909], [-6.478, -3.74, -2.929], [-1.619, 4.675, -2.929], [-4.858, -0.935, -2.929], [-6.478, 1.87, -2.929], [-1.619, -0.935, -2.929], [-3.239, 1.87, -2.929], [-4.858, 4.675, -2.929], [-4.858, -2.805, -2.296], [-6.478, 0.0, -2.296], [-3.239, 0.0, -2.296], [-4.858, 2.805, -2.296], [0.0, 0.0, -2.296], [-1.619, 2.805, -2.296], [-3.239, 5.61, -2.296], [-4.858, -2.805, -0.316], [-6.478, 0.0, -0.316], [-3.239, 0.0, -0.316], [-4.858, 2.805, -0.316], [0.0, 0.0, -0.316], [-1.619, 2.805, -0.316], [-3.239, 5.61, -0.316], [-6.478, -3.74, 0.316], [-1.619, 4.675, 0.316], [-4.858, -0.935, 0.316], [-6.478, 1.87, 0.316], [-1.619, -0.935, 0.316], [-3.239, 1.87, 0.316], [-4.858, 4.675, 0.316], [-6.478, -3.74, 2.296], [-1.619, 4.675, 2.296], [-4.858, -0.935, 2.296], [-6.478, 1.87, 2.296], [-1.619, -0.935, 2.296], [-3.239, 1.87, 2.296], [-4.858, 4.675, 2.296], [-4.858, -2.805, 2.929], [-6.478, 0.0, 2.929], [-3.239, 0.0, 2.929], [-4.858, 2.805, 2.929], [0.0, 0.0, 2.929], [-1.619, 2.805, 2.929], [-3.239, 5.61, 2.929], [-4.834, -2.769, 4.914], [-6.432, 0.048, 4.937], [-3.134, 0.048, 4.937], [-4.762, 2.841, 4.885], [0.123, 0.077, 4.897], [-1.56, 2.879, 4.884], [-3.215, 5.703, 4.882], [-6.444, -3.676, 5.61], [-1.609, 4.747, 5.536], [-4.77, -0.885, 5.2], [-6.367, 1.99, 5.632], [-1.492, -0.864, 5.65], [-3.159, 1.947, 5.703], [-4.778, 4.703, 5.682], [-4.48, -7.403, 7.876], [-6.317, -2.076, 8.34], [-1.237, 1.469, 7.74], [-3.589, -3.646, 8.01], [-2.547, 4.472, 7.807], [-3.658, 1.949, 8.127], [-0.57, -1.116, 7.947], [-6.328, -0.306, 9.219], [-4.655, -2.653, 9.222], [-2.211, 1.273, 9.446], [-0.111, -0.94, 9.787], [-3.824, 3.688, 9.181], [-0.526, 6.154, 10.888], [-1.23, 0.403, 10.904], [-4.457, -2.339, 11.098], [-3.614, 3.262, 11.083], [0.39, 1.856, 11.661], [-2.029, 4.698, 11.638], [-5.28, 1.884, 11.594], [-2.829, -0.941, 11.672], [-5.694, -0.916, 11.974], [-0.002, -0.944, 12.338], [-3.226, -3.762, 11.97], [-2.436, 1.886, 12.121], [-4.097, 0.467, 12.554], [-1.584, -2.309, 12.634], [-4.888, -5.152, 12.58], [-0.786, 3.288, 12.558], [-4.177, -2.039, 14.708], [-0.994, 7.256, 14.827], [-2.58, 2.596, 14.797], [0.162, 1.722, 15.111], [-1.497, -3.034, 15.412], [-4.762, 0.787, 15.382], [-0.463, 4.47, 16.05], [-2.146, -0.241, 16.041], [-3.713, -4.88, 16.057], [-4.273, -1.979, 17.44], [0.601, -1.227, 17.515], [-2.75, 2.652, 17.483], [-1.64, -2.994, 18.284], [-4.783, 0.769, 18.375], [0.024, 1.649, 17.948], [-0.567, 4.395, 18.936], [-2.001, -0.178, 18.995], [-3.818, -4.837, 19.091], [-4.44, -1.992, 20.197], [0.635, -1.346, 20.262], [-2.594, 2.604, 20.224], [-1.675, -3.128, 21.125], [-4.902, 0.756, 21.626], [0.061, 1.383, 20.636]]}}], "notes_on_the_results": {"notes": ["in cell 1 one or more of the contact's atoms have at least four O neighbours, as in their oxide, which the mixed layer's thickness can miss; the barrier is that of this reacted interface", "in cell 1 the two interfaces together hold much more O than the semiconductor's formula gives, as the search could add and remove atoms; a real contact with less O to draw on could have another barrier", "at electron barriers under 0.37 eV the Fermi level is inside r²SCAN's own conduction band, whose electrons may hold the barrier up", "in its cell the two crystals have mixed, so the interface isn't abrupt: the barrier there is that of the mixed layer found, and not of the contact's own crystal and face, and the interface energy includes the heat of that reaction, as far as this thin cell and short search let it go", "the search could add or remove atoms at the chemical potentials given, as if from a reservoir, and the interface energy includes what that gained; had the two crystals been their only source, with pure elements left over, the same cells would give −3.33 J/m², or less if those elements reacted in turn"]}, "run_times": ["structure search with the learned potential PET-MAD (161 atoms): 692 s on 16 vCPUs (AMD EPYC).", "r²SCAN relaxation in our DFT code (161 atoms): 368 s on 16 vCPUs (Intel Xeon).", "r²SCAN single point in our DFT code (161 atoms): 1,149 s on 16 vCPUs (Intel Xeon)."]}